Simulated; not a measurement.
{"formula": "CsNaMnS3", "space_group": "Cmcm", "property": "relaxed structure and formation energy", "method": {"name": "r²SCAN+rVV10", "program": "dft"}, "notes": ["A learned potential took the relaxation's first steps, and DFT finished it. No distortion of lower symmetry was looked for, except any that an order of spins or orbitals brings, so the crystal may be unstable against one.", "The hull is built from a list of measured and predicted phases of these elements, in the same method. Most of those were relaxed by a learned potential and then loosely by DFT, which in a few left the potential's cell as it was.", "In our tests the cohesive energies of 22 transition metals missed by 0.4 eV per atom on average, and a compound carries its elements' errors in proportion.", "A label such as S1 counts that element's sites, in the structure's order.", "Our list of phases has no other structure of this formula, so none was compared.", "Without a U, r²SCAN+rVV10 can turn an insulating sulfide or selenide with moments into a metal, as r²SCAN did GaV₄S₈ in our tests, though most such metals had no gap in HSE06 either.", "r²SCAN+rVV10 can give a metal moments that are too large, or that the real one lacks, and can choose the wrong order."], "caution": "Some of these results are doubtful; see the notes after them.", "values": {"formation_energy_eV_per_atom": -1.087, "energy_above_hull_meV_per_atom": 81, "cohesive_energy_eV_per_atom": 3.52, "band_gap_eV": 0.0, "states_at_fermi_level_per_eV_per_atom": 0.23, "unenhanced_sommerfeld_coefficient_mJ_per_K2_per_mol_of_atoms": 0.55, "density_g_per_cm3": 3.4, "volume_Å3_per_atom": 24.99, "magnetic_order": "ferromagnetic", "kind_of_order_is_decided_in_this_method": false, "net_moment_μB_per_formula_unit": 3.0, "dimensions_of_bonding": 3, "is_polar": false, "nearest_neighbours_Å": {"Mn–S": 2.17, "Na–S": 2.66, "Cs–S": 3.38}, "neighbours": {"Cs": "12 S (4 at 3.38 to 3.55 and 8 at 3.98 to 4.05 Å), 1 Mn at 3.81 Å and 2 Na at 3.94 Å [distorted CsS₁₂ cuboctahedron]", "Na": "5 S (1 at 2.66 and 4 at 2.79 Å) [NaS₅ square pyramid]", "Mn": "5 S (1 at 2.17 and 4 at 2.32 Å) [MnS₅ square pyramid]", "S1": "1 Mn at 2.17 Å, 1 Na at 2.66 Å and 4 Cs (2 at 3.38 and 2 at 3.55 Å)", "S2": "2 Mn at 2.32 Å (98° apart), 2 Na at 2.79 Å and 4 Cs (2 at 3.98 and 2 at 4.05 Å)"}, "shortest_distances_of_other_pairs_Å": {"Mn–Mn": 3.5, "Na–Mn": 3.85, "Na–Na": 3.89}, "lowest_mixture_of_other_formulas": [{"formula": "NaMnS2", "space_group": "Pmn2_1", "share_of_atoms": 0.381, "formation_energy_eV_per_atom": -1.155, "structure_is_by_analogy": true}, {"formula": "Cs2S3", "space_group": "Cmc2_1", "share_of_atoms": 0.298, "formation_energy_eV_per_atom": -1.021, "structure_is_from": "the Materials Project"}, {"formula": "Cs2Mn3S4", "space_group": "Ibam", "share_of_atoms": 0.214, "formation_energy_eV_per_atom": -1.342, "structure_is_from": "the Materials Project"}, {"formula": "Na2S", "space_group": "Fm-3m", "share_of_atoms": 0.107, "formation_energy_eV_per_atom": -1.271, "structure_is_from": "the Materials Project"}], "energy_above_that_mixture_meV_per_atom": 81}, "structure": {"cell": {"a": 7.06, "b": 12.743, "c": 6.668}, "sites": [["Cs", "4c", 0, 0.2431, 0.25], ["Na", "4c", 0, 0.9214, 0.25], ["Mn", "4c", 0, 0.5423, 0.25], ["S", "4c", 0, 0.7125, 0.25], ["S", "8e", 0.2836, 0, 0]], "relaxed_in": "r²SCAN+rVV10", "before_relaxation": {"source": "a calculated one from the Alexandria database", "space_group": "Cmcm", "cell": {"a": 7.125, "b": 13.131, "c": 6.699}, "sites": [["Cs", "4c", 0, 0.2487, 0.25], ["Na", "4c", 0, 0.9193, 0.25], ["Mn", "4c", 0, 0.5446, 0.25], ["S", "4c", 0, 0.71, 0.25], ["S", "8e", 0.2875, 0, 0]]}}, "notes_on_the_results": {"notes": ["The states at the Fermi level are averaged over about 0.1 eV. Its bands overlap so little that this average may be what gives it most of them, so they and the Sommerfeld coefficient are only rough.", "Through its 5 S, Na shares edges with 2 Na and 2 Mn, and corners with 5 Mn. Through its 5 S, Mn shares edges with 2 Na and 2 Mn, and corners with 5 Na. That count leaves out Cs.", "The formation energy is relative to bcc Cs, bcc Na, antiferromagnetic δ-Mn (lower in r²SCAN+rVV10 than its usual form) and orthorhombic S₈.", "The magnetic order is undecided, since the lowest states are too close to rank with confidence.", "The gap depends on the order: in r²SCAN+rVV10 and on the same k-points, another state, with opposed spins and no net moment, has a gap of 0.34 eV.", "It has no gap, as the valence and conduction bands overlap, by at least 0.07 eV."], "on_the_method": {"known_error": "On compounds with a large volume per atom in our tests, it missed measured formation enthalpies by 0.06 eV per atom and volumes by 1.7% on average. Its competing phases and elements may have used any of our builds. Put on one zero, their energies agreed within 0.13 meV per atom in nine of ten, but about one magnetic run in fifty ended in another state."}}, "run_times": {"relaxation_and_ground_state": ["The learned potential PET-OMat, first guess at the structure, which DFT may not use (12 atoms): 9 s on 4 vCPUs (AMD EPYC).", "r²SCAN+rVV10 single point, 2 runs (12 atoms): 20 s (120 k-points, light settings) and 21 s (36 k-points, spin-polarised) on 4 vCPUs (Intel Xeon).", "r²SCAN+rVV10 single point, 16 runs (spin-polarised): from 4 s (12 atoms, 128 k-points, light settings) to 78 s (48 atoms, 60 k-points, light settings) on 16 vCPUs, summing to 5.3 min.", "r²SCAN+rVV10 relaxation, 2 runs (spin-polarised): 24 s (24 atoms, 32 k-points, 5 steps) and 31 s (12 atoms, 128 k-points, 6 steps) on 16 vCPUs (Intel Xeon).", "r²SCAN+rVV10 single point with band energies, 4 runs (12 atoms, 300 k-points, spin-polarised): from 7 s (bands at 22 k-points) to 37 s (bands at 137 k-points) on 16 vCPUs, summing to 70 s.", "Together these used 2.0 vCPU-hours."]}}